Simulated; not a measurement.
{"formula": "CsLu7S11", "space_group": "Cmce", "property": "the band gap in LAK, TASK, mTASK or HLE17, semilocal stand-ins for a hybrid", "method": {"name": "a meta-GGA made for gaps, starting from the crystal as relaxed in r²SCAN+rVV10", "program": "VASP 6.6.1", "settings": {"functional": "LAK"}, "run_in": "LAK", "in_general": "Each meta-GGA is self-consistent on the ground state's structure and magnetic order, without spin–orbit coupling. Against measured gaps, our mean signed errors for s–p semiconductors and for insulators over 4.5 eV were: TASK +0.1 and −0.5 eV, mTASK +0.4 and +0.5, LAK −0.2 and −2.4, HLE17 −0.3 and −1.7, and r²SCAN −0.6 and −2.5. All were low for oxides with empty d shells, and TASK averaged −0.7 in oxides and fluorides. VASP gives the levels, and our own scripts find the band edges. Any check in GPAW calls Libxc through a wrapper of our own for LAK and HLE17, and makes some of its PAW files afresh."}, "values": {"band_gap_in_LAK_in_eV": 2.48, "excess_of_the_least_direct_gap_over_the_band_gap_in_LAK_in_eV": 0.08}, "structure": {"cell": {"a": 15.157, "b": 13.294, "c": 18.701}, "sites": [["Cs", "8f", 0, 0.0884, 0.0921], ["Lu", "8c", 0.25, 0.25, 0], ["Lu", "8d", 0.3764, 0, 0], ["Lu", "8f", 0, 0.0964, 0.6755], ["Lu", "16g", 0.127, 0.1742, 0.3269], ["Lu", "16g", 0.2434, 0.0797, 0.8409], ["S", "8e", 0.25, 0.2628, 0.25], ["S", "8f", 0, 0.0742, 0.4097], ["S", "8f", 0, 0.2377, 0.2464], ["S", "16g", 0.1263, 0.1612, 0.5824], ["S", "16g", 0.1277, 0.1727, 0.9166], ["S", "16g", 0.1294, 0.002, 0.7453], ["S", "16g", 0.2447, 0.0861, 0.4175]], "relaxed_in": "r²SCAN+rVV10", "starting_structure": "a measured one from the Crystallography Open Database"}, "notes_on_the_results": {"notes": ["Band gap in LAK, by VASP, on the structure that r²SCAN+rVV10 gave: 2.48 eV, indirect, from Γ to the zone-boundary point k = (1, 0, 0). The least direct gap is 2.56 eV, at the zone-boundary point k = (1, 0, 0). Here k is in the reciprocal axes of the conventional cell.", "Band gap in r²SCAN+rVV10 itself, by our DFT code in the ground state: 2.16 eV, indirect, from Γ to the zone-boundary point k = (1, 0, 0)."]}, "run_times": {"this_calculation": ["VASP, LAK ground state and band-edge search (76 atoms, 8 k-points): 2.1 h on 60 vCPUs (Intel Xeon)."]}}